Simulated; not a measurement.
{"formula": "HfRh6Zn5", "space_group": "Cmmm", "property": "electric field gradients and quadrupole couplings", "method": {"name": "r²SCAN", "program": "dft", "known_error": "In our tests on 74 crystals, 83 quadrupole couplings of various elements lay typically 10% from the measured ones, and within 25% four times in five, though small ones can be far off."}, "notes": ["The gradients are for atoms at rest. Vzz is the tensor's principal value of largest size. A coupling is the size of eQVzz/h, for the isotope's tabulated quadrupole moment Q (Stone, IAEA, INDC(NDS)-0833, 2021). A site's number counts its element's sites in the structure's order.", "Spin–orbit coupling is left out, which can move the gradients at and beside Hf. In our tests it moved some heavy elements' by next to nothing, and Bi's in Bi₂Se₃ by over half."], "caution": "Some of these results are doubtful; see the notes after them.", "structure": {"cell": {"a": 4.291, "b": 12.8, "c": 6.063}, "sites": [["Hf", "2a", 0, 0, 0], ["Rh", "4l", 0, 0.5, 0.2588], ["Rh", "8n", 0, 0.1696, 0.2541], ["Zn", "2d", 0, 0, 0.5], ["Zn", "4i", 0, 0.3332, 0], ["Zn", "4j", 0, 0.3344, 0.5]], "relaxed_in": "r²SCAN", "starting_structure": "a calculated one from the Alexandria database"}, "values": {"sites": {"Hf": {"Vzz_1e21_V_per_m2": 1.3, "asymmetry": 0.14, "isotope": "177Hf", "quadrupole_coupling_size_MHz": 106, "highest_NQR_line_MHz": 22.7}, "Rh1": {"Vzz_1e21_V_per_m2": -3.15, "asymmetry": 0.5}, "Rh2": {"Vzz_1e21_V_per_m2": 3.13, "asymmetry": 0.03}, "Zn1": {"Vzz_1e21_V_per_m2": 0.87, "asymmetry": 0.45, "Vzz_axis": "along a", "isotope": "67Zn", "quadrupole_coupling_size_MHz": 2.57, "highest_NQR_line_MHz": 0.744}, "Zn2": {"Vzz_1e21_V_per_m2": 0.44, "asymmetry": 0.13, "Vzz_axis": "along c", "isotope": "67Zn", "quadrupole_coupling_size_MHz": 1.29, "highest_NQR_line_MHz": 0.387}, "Zn3": {"Vzz_1e21_V_per_m2": -0.4, "asymmetry": 0.76, "Vzz_axis": "along a", "isotope": "67Zn", "quadrupole_coupling_size_MHz": 1.18, "highest_NQR_line_MHz": 0.325}}}, "ground_state": {"method": "r²SCAN", "program": "dft", "energy_above_hull_meV_per_atom": 0, "magnetic_order": "none"}, "notes_on_the_results": {"notes": ["At Zn2, a coarser mesh of k-points changes the gradient by 5%.", "At Zn3, a coarser mesh of k-points changes the gradient by 8%.", "At Hf, Rh1 and Rh2, a coarser mesh of k-points may change the gradient by up to a quarter, or by 0.04 × 10²¹ V/m² where it is small."]}, "run_times": {"this_property": ["r²SCAN single point with electric field gradients (12 atoms, 1,050 k-points): 21 s on 16 vCPUs (AMD EPYC).", "r²SCAN single point with electric field gradients (12 atoms, 540 k-points): 45 s on 4 vCPUs (AMD EPYC).", "Together these used 8.6 vCPU-minutes."]}}